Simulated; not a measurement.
{"formula": "RbBaCrO4", "space_group": "Pnma", "property": "refractive index and optical absorption", "method": {"name": "r²SCAN+U by independent particles, moved to HSE06's gap, without excitons, local fields, phonons or spin–orbit coupling", "program": "dft", "known_error": "We have no test on magnets, and in our tests on 54 other crystals with direct gaps over 1.2 eV, it missed the refractive index measured below the gap by 3% on average."}, "notes": ["HSE06 can hold up moments and open a false gap in a compound that is really a metal, as many with one d electron or a mixed valence are.", "The onsets share the error of HSE06's gap. In our tests on 44 magnetic insulators of 3d metals, HSE06 missed the measured gap, mostly an edge of absorption, by 0.7 eV on average, and was usually too wide.", "The remaining notes are on the crystal's structure and ground state.", "r²SCAN+U can choose the wrong magnetic order, or give one to a crystal that really has none."], "caution": "Some of these results are doubtful; see the notes after them.", "structure": {"cell": {"a": 7.884, "b": 5.899, "c": 10.393}, "sites": [["Rb", "4c", 0.1552, 0.25, 0.084], ["Ba", "4c", 0.4937, 0.25, 0.8069], ["Cr", "4c", 0.2293, 0.25, 0.4167], ["O", "4c", 0.0152, 0.25, 0.4259], ["O", "4c", 0.3007, 0.25, 0.5717], ["O", "8d", 0.2027, 0.5156, 0.8365]], "relaxed_in": "r²SCAN+U (U = 1 eV on Cr)", "starting_structure": "a guess, made by putting other elements into another crystal's structure, and relaxing or resizing it with learned potentials"}, "values": {"refractive_index_at_long_wavelengths": 1.87, "electronic_permittivity": 3.49, "refractive_index_at_589_nm": 1.94, "refractive_index_at_589_nm_by_polarisation": {"along a": 1.92, "along b": 1.96, "along c": 1.93}, "birefringence_at_long_wavelengths": 0.014, "birefringence_at_589_nm": 0.04, "abbe_number": null, "onset_of_direct_absorption_at_1_per_μm_eV": 2.38, "onset_above_band_gap_eV": 0.23, "onset_of_direct_absorption_at_10_per_μm_eV": 4.06, "direct_absorption_at_589_nm_per_μm": 0, "efficiency_of_an_ideal_solar_cell_0.5_μm_thick_by_direct_absorption_percent": 8.7}, "ground_state": {"method": "r²SCAN+U", "program": "dft", "energy_above_hull_meV_per_atom": 0, "magnetic_order": "ferromagnetic", "kind_of_order_is_decided_in_this_method": false}, "notes_on_the_results": {"notes": ["Every transition is moved up by 1.75 eV, which makes the least direct gap 2.15 eV, as in HSE06. That is also its band gap.", "The transition across r²SCAN+U's least direct gap, at Γ, is forbidden or nearly so: its Kane energy 2|p|²/m is under 0.01 eV. No transition at that point up to 3.0 eV higher has a mean Kane energy of 1 eV.", "Some polarisation reaches 1 per μm at 2.33 eV, and at 2.46 eV all of them do, a spread of 0.13 eV. By axis, it is first reached at 2.46 eV along a, 2.33 eV along b and 2.39 eV along c.", "Up to 9 eV, the mean ε₂, smoothed by 0.1 eV, has 6 peaks, of which the lowest in energy and the most prominent are 0.57 at 2.6 eV, 1.6 at 5.2 eV, 2.1 at 6.2 eV and 4.2 at 7.2 eV.", "The mean index rises by 0.0422 from 656 to 486 nm, for an Abbe number of 22.3, which doesn't count, since the crystal absorbs at or near those wavelengths.", "Sunlight (AM1.5G) offers 11.4 mA/cm² above the band gap of 2.15 eV, of which a film 500 nm thick on a mirror, with no reflection at its front, absorbs 5.2. With only the radiative loss of a perfect absorber with that gap, a film's efficiency would be 8.7%. That is as uncertain as the absorption near the edge.", "The shift exceeds the gap that it corrects, so the strength of the absorption near the edge is uncertain. Where that absorption is strong, the index is uncertain too, even at long wavelengths. In a magnet one shift for all transitions is crude, and those within an ion's own shell, which colour many such crystals, are missing.", "The remaining notes are on the crystal's structure and ground state.", "The magnetic order is undecided, since the lowest states are too close to rank with confidence.", "The gap depends on the order: in r²SCAN+U and on the same k-points, another state, with opposed spins and no net moment, has a gap that is 0.29 eV wider.", "In our tests on oxides of tetravalent or pentavalent Cr, so narrow a gap in r²SCAN with a U was typically a quarter of HSE06's. So it may be several times too narrow, though the only one that we could set against measurement was too wide."]}, "run_times": {"this_property": ["HSE06 single point with band energies (28 atoms, 18 k-points, bands at 6 k-points, spin-polarised): 89 s on 16 vCPUs (Intel Xeon).", "r²SCAN+U single point with independent-particle optics (28 atoms, 96 k-points, 48-point k-mesh for the optics, 253 bands, k·p interpolation between the k-points, spin-polarised): 2.1 min on 16 vCPUs (Intel Xeon).", "r²SCAN+U single point with independent-particle optics (28 atoms, 96 k-points, 1 k-point for the optics, 74 empty bands, spin-polarised): 73 s on 16 vCPUs (Intel Xeon).", "Together these used 77 vCPU-minutes."]}}